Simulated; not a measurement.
{"formula": "Sm(SO4)(OH)", "space_group": "P2_1/c", "property": "lattice thermal conductivity", "of": {"temperature_K": 300}, "method": {"name": "the phonons' Boltzmann equation with three-phonon, four-phonon and isotope scattering, and wave-like tunnelling between branches, on forces from r²SCAN", "program": "Our DFT code, and phono3py 4.13, with our own scripts for the force constants, the four-phonon rates and the isotopes' scattering", "known_error": "In our test of r²SCAN near 300 K on 44 crystals that are bonded in three dimensions, it lay typically 13% above single crystals' measured values and 50% above polycrystals', and one in ten was off by a factor of 2. None of those was a metal or a magnet, or held hydrogen. Our first tests had four-phonon rates from the quartic constants alone. With this record's method, on r²SCAN's or r²SCAN+rVV10's forces from our DFT code, 68 crystals' conductivities near 300 K lay a median of 12% above their measured values, and missed them by a factor of 1.3 on average. Most of those have no molecular ion."}, "notes": ["The conductivity is a mean over directions, for the perfect lattice as it is at 0 K, whether or not that survives to this temperature.", "The force constants were fitted to the forces in 70 randomly displaced supercells, with Born charges found by perturbation theory in our DFT code with r²SCAN.", "The strongest bonds set the cubic forces' share, which says little of a loosely held atom.", "The carriers' medians are weighted by the heat that each mode carries, and that of the free path needn't be the product of the other two. These medians follow whichever modes still carry the heat, so more scattering can raise them.", "Branches are counted from the lowest at each wavevector.", "The phonons' mesh has 189 wavevectors, and a listed mode's share of the heat is that of all its equivalent wavevectors together. The modes nearest Γ also stand for the longer waves that the mesh misses, so their shares, and those of the lowest frequencies, depend on the mesh.", "Tunnelling between branches is in the conductivity, and is left out of the shares of the heat and of the medians.", "The 4f levels of Sm, which scatter phonons and hold heat in a real crystal, are left out.", "Hydrogen's zero-point motion is large, and its effect on the force constants is left out. In our test, r²SCAN gave LiH 1.5 times its measured conductivity, and NaH 3 times a pressed pellet's.", "Wavevectors q are in the reciprocal axes of the conventional cell.", "Our tests of these vibrations against measurement had no crystal with a partly filled 4f shell in the core.", "The remaining notes are on the crystal's structure and ground state.", "Sm is calculated as trivalent, with its 4f electrons held in the core, so their moment and levels are left out. Its PAW file is pslibrary's, regenerated with an added f projector that was set by agreement with VASP.", "Sm's empty 4f level may really lie below the conduction band, and narrow the gap.", "The gap in r²SCAN is usually too narrow, unless a real 4f level lies inside it."], "caution": "Some of these results are doubtful; see the notes after them.", "structure": {"cell": {"a": 4.442, "b": 12.347, "c": 6.966, "beta": 111.25}, "sites": [["Sm", "4e", 0.165, 0.0629, 0.302], ["H", "4e", 0.2113, 0.6542, 0.9774], ["S", "4e", 0.4087, 0.1466, 0.8891], ["O", "4e", 0.1978, 0.0686, 0.9498], ["O", "4e", 0.2318, 0.2483, 0.8228], ["O", "4e", 0.2357, 0.5837, 0.0429], ["O", "4e", 0.295, 0.6655, 0.4344], ["O", "4e", 0.4757, 0.0978, 0.7152]], "relaxed_in": "r²SCAN", "starting_structure": "a measured one from the Crystallography Open Database"}, "values": {"conductivity_W_per_m_K": 2.4, "conductivity_by_axis_W_per_m_K": {"a": 3.1, "b": 2.0, "c": 2.4}, "principal_conductivities_W_per_m_K": [2.0, 2.2, 3.1], "isotopically_pure_conductivity_W_per_m_K": 2.5, "conductivity_in_100_nm_grains_W_per_m_K": 2.0, "conductivity_by_axis_within_one_100_nm_grain_W_per_m_K": {"a": 2.6, "b": 1.6, "c": 2.0}, "frequency_below_which_heat_is_carried_in_100_nm_grains_cm-1": {"50%": 63, "90%": 185}, "percent_of_heat_by_the_lowest_three_branches_in_100_nm_grains": 49, "lattice_thermal_diffusivity_mm2_per_s": 1.1, "isochoric_heat_capacity_MJ_per_m3_K": 2.33, "heat_carriers": {"median_free_path_nm": 16, "median_speed_km_per_s": 2.8, "median_lifetime_ps": 5.0, "percent_of_heat_capacity_that_carries_half_the_heat": 0.84}, "frequency_below_which_heat_is_carried_cm-1": {"50%": 56, "90%": 167}, "percent_of_heat_by_frequency_cm-1": {"0 to 50": 35, "50 to 100": 42, "100 to 150": 9, "150 to 200": 6, "200 to 250": 2, "250 to 300": 0, "over 300": 5}, "percent_of_heat_by_branch": {"1": 23, "2": 19, "3": 12, "4": 12, "5": 10, "6": 2, "7 to 96": 22}, "modes_that_carry_the_most_heat": [{"branch": 4, "at": "q = (1/9, 0, 0)", "equivalent_wavevectors": 2, "frequency_cm-1": 52, "speed_km_per_s": 5.6, "lifetime_ps": 10, "percent_of_heat": 3.4}, {"branch": 1, "at": "q = (1/9, 1/3, 0)", "equivalent_wavevectors": 4, "frequency_cm-1": 32, "speed_km_per_s": 3.8, "lifetime_ps": 11, "percent_of_heat": 2.9}, {"branch": 4, "at": "q = (0, 1/3, 0)", "equivalent_wavevectors": 2, "frequency_cm-1": 53, "speed_km_per_s": 5.4, "lifetime_ps": 7.5, "percent_of_heat": 2.8}, {"branch": 1, "at": "q = (1/9, 0, 0)", "equivalent_wavevectors": 2, "frequency_cm-1": 27, "speed_km_per_s": 4.2, "lifetime_ps": 14, "percent_of_heat": 2.6}, {"branch": 3, "at": "q = (1/9, 0, −1/7)", "equivalent_wavevectors": 2, "frequency_cm-1": 55, "speed_km_per_s": 5.5, "lifetime_ps": 8.0, "percent_of_heat": 2.6}, {"branch": 2, "at": "q = (1/9, 0, −1/7)", "equivalent_wavevectors": 2, "frequency_cm-1": 26, "speed_km_per_s": 4.0, "lifetime_ps": 15, "percent_of_heat": 2.5}, {"branch": 5, "at": "q = (0, 1/3, 1/7)", "equivalent_wavevectors": 4, "frequency_cm-1": 63, "speed_km_per_s": 4.9, "lifetime_ps": 5.5, "percent_of_heat": 2.5}, {"branch": 1, "at": "q = (0, 0, 1/7)", "equivalent_wavevectors": 2, "frequency_cm-1": 21, "speed_km_per_s": 3.0, "lifetime_ps": 31, "percent_of_heat": 2.5}], "heat_capacity_weighted_anharmonic_linewidth_percent_of_frequency": 2.0, "cubic_forces_at_classical_thermal_displacements_percent_of_harmonic": 14, "four_phonon_percent_of_heat_carrying_phonons_scattering": 8, "tunnelling_percent_of_conductivity": 13}, "ground_state": {"method": "r²SCAN", "program": "our DFT code", "energy_above_hull_meV_per_atom": 0, "magnetic_order_without_4f_moments": "none"}, "notes_on_the_results": {"notes": ["The isotopes' scattering is by Tamura's formula, with each atom's density of modes from our own sum over 10,416 wavevectors, in place of phono3py's widths.", "The four-phonon rates are our own sum of the golden rule. Beside the quartic constants, their amplitude has the cubic ones in second order, which cancel much of the quartic term where stiff bonds swing.", "Resonances, which the three-phonon rates already count, are subtracted from the four-phonon ones, and a rate that then falls below zero is set to zero.", "The direction of the lowest principal value lies along b.", "The conductivity along b may not be converged, since the mesh of phonons has no more wavevectors along b than the coarser one that checks it.", "The conductivity would be 8% higher without four-phonon scattering, and unchanged in the relaxation-time approximation.", "Our own correction for the longest sound waves, which phono3py's mesh samples poorly, gives 15% of the conductivity.", "The grains' walls are taken to scatter every phonon. The conductivity in grains includes 0.32 W/(m K) of tunnelling, which was calculated again with the walls' scattering added to the modes' widths. The values by axis within one grain include tunnelling.", "Tunnelling isn't calculated again for the mean values without four-phonon scattering and with one isotope of each element, but is held at 0.32 W/(m K).", "By the fitted force constants, the lowest optical mode at Γ is 39 cm⁻¹, moving the atoms mostly along c, with 61% of its kinetic energy on Sm, 27% on O and 11% on S; and the lowest mode of the waves that double the cell, at q = (0, 1/2, 0), is 26 cm⁻¹, moving the atoms mostly along c, with 59% of its kinetic energy on Sm, 29% on O and 12% on S. Under 40 cm⁻¹ the fit can be off by tens of cm⁻¹, and can hide a weak instability. A mode can be low because its atoms are heavy, so these shares needn't show which atom is held most loosely.", "A separate calculation of its harmonic spectrum, by frozen waves, found no imaginary mode at its own wavevectors."]}, "run_times": {"this_property": ["Drawing of randomly displaced supercells: 4 s on 4 vCPUs (AMD EPYC).", "Our DFT code, r²SCAN single point, 72 runs: from 7 s (96 atoms, 3 k-points) to 34 s (160 atoms, 6 k-points) on 16 vCPUs, summing to 17 min.", "Our DFT code, r²SCAN single point, 2 runs (96 atoms, 2 k-points): 16 to 17 s each on 4 vCPUs (AMD EPYC).", "Our DFT code, r²SCAN DFPT permittivity and Born charges with their ground state (32 atoms, 30 k-points): 2.4 min on 16 vCPUs (AMD EPYC).", "phono3py and our own script, phonon Boltzmann transport with three-phonon scattering and randomly sampled four-phonon processes, after a fit of force constants to given forces (32 atoms, 189 three-phonon q-points): 55 min on 16 vCPUs (AMD EPYC).", "Together these used 20 vCPU-hours."]}}